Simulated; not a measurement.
{"formula": "CsRb5ZnFeO5", "space_group": "Cm", "property": "magnetic ordering temperature, exchange couplings and magnons", "method": {"name": "r²SCAN+U (U = 2.5 eV on Fe) fit to collinear orders' energies, with a classical Monte Carlo", "program": "The DFT code and UppASD 6.0.2", "known_error": "On oxides and fluorides with a U it was mostly too low, and came within a quarter of the measured ordering temperature for 7 of 9 in our first test but only 1 of 11 in a second, where it gave 0.1 to 2 times the measured one, and it was far too high for a ferromagnetic iodide."}, "notes": ["The couplings are from the energies of collinear orders, with the relaxed crystal held. 10 runs were made, in cells of up to 26 atoms. The k-meshes have 16 to 18 points.", "The Curie–Weiss temperature is much rougher than an ordering temperature, and can have the wrong sign where couplings compete.", "A coupling's neighbours are the number of such pairs that an atom of its first site has, on average.", "With the same couplings, quantum spins S would have mean-field and Curie–Weiss temperatures (S + 1)/S times as large as these classical ones.", "With a U the couplings and magnons may still be too strong. Classical spins order too low, which can hide that in the temperature.", "The remaining notes are on the crystal's structure and ground state.", "In our tests on oxides, the gap in r²SCAN with a U missed measured ones by 0.5 eV on average, and was about as often too wide as too narrow.", "r²SCAN+U can choose the wrong magnetic order, or give one to a crystal that really has none."], "caution": "Some of these results are doubtful; see the notes after them.", "structure": {"cell": {"a": 7.145, "b": 11.93, "c": 6.926, "beta": 93.06}, "sites": [["Cs", "2a", 0, 0, 0], ["Rb", "2a", 0.3034, 0, 0.6193], ["Rb", "4b", 0.1547, 0.286, 0.7945], ["Rb", "4b", 0.1665, 0.2632, 0.3041], ["Zn", "2a", 0.8514, 0, 0.4988], ["Fe", "2a", 0.4541, 0, 0.1286], ["O", "2a", 0.6093, 0, 0.3615], ["O", "4b", 0.3627, 0.1351, 0.0242], ["O", "4b", 0.4602, 0.3624, 0.5676]], "relaxed_in": "r²SCAN+U (U = 2.5 eV on Fe)", "starting_structure": "a calculated one from the Open Quantum Materials Database"}, "values": {"neel_temperature_K": 0.9, "mean_field_temperature_K": 3.3, "curie_weiss_temperature_K": -2.6, "model_keeps_the_order": true, "magnon_bandwidth_meV": 0.5, "fastest_magnon_speed_km_per_s": 0.4, "mean_spins_with_what_they_induce_μB": {"Fe": 4.0}, "chief_couplings": [{"pair": "Fe–Fe", "distance_Å": 6.93, "neighbours": 2, "spins": "parallel", "J_meV": 0.06}, {"pair": "Fe–Fe", "distance_Å": 6.95, "neighbours": 4, "spins": "half opposed", "J_meV": -0.02}, {"pair": "Fe–Fe", "distance_Å": 7.15, "neighbours": 2, "spins": "opposed", "J_meV": -0.36}]}, "ground_state": {"method": "r²SCAN+U", "program": "dft", "energy_above_hull_meV_per_atom": 0, "magnetic_order": "antiferromagnetic"}, "notes_on_the_results": {"notes": ["They are fitted to E = −Σ J e·e over pairs of unit vectors, so a positive J favours parallel spins. There are 3 couplings, out to 7.1 Å, which take in those of longer bonds. The fit misses the energies by 0.02 meV per spin, where those energies span 0.87 meV per spin.", "All of one atom's couplings add up to: Fe +0.84 meV. In such a sum each counts as positive where it favours this order. In the model, parallel spins lie 0.76 meV per spin above this order, with the structure held.", "In the model this order is stable against every small turn, so no spiral, canting or other order lies lower.", "In one direction its order has next to no stiffness, since its layers or chains are hardly coupled or since couplings cancel, and a lone layer or chain of such spins never quite orders. So the Monte Carlo's figure is only an estimate: the temperature at which the order spreads across the finite sample that was simulated, or across one of its layers. Whether and where the real crystal orders would depend on its anisotropy and on quantum fluctuations, which are left out.", "The magnons are from linear spin-wave theory without anisotropy. The long waves' speed in the slowest direction couldn't be settled."]}, "run_times": {"this_property": ["r²SCAN+U single point, 10 runs (26 atoms, spin-polarised): from 15 s to 36 s (both of those: 16 k-points) on 16 vCPUs (Intel Xeon), summing to 3.8 min.", "UppASD, classical Heisenberg Monte Carlo temperature scan with the model's ground state and spin waves (2 spins and 8 couplings per cell, supercells of some thousands of spins): 22 s on 16 vCPUs (AMD EPYC).", "Together these used 66 vCPU-minutes."]}}